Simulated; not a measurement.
{"formula": "NbO2F", "space_group": "P2_12_12_1", "property": "orbital make-up of the electronic states", "method": {"name": "r²SCAN, with Löwdin's projections of the states", "program": "our DFT code", "known_error": "In our tests on 61 crystals, our DFT code and VASP agreed within 0.05 eV on a centre and 1 point on a share nine times in ten, but another choice of orbitals often changes a share by 10 to 60% of itself, and typically moves a centre by 0.1 eV, or by 0.3 for an early metal's d and 0.7 for a metal's p."}, "notes": ["Our DFT code projects the states on free atoms' orbitals, made orthogonal by Löwdin's method, and our own script averages over energy, so counts and shares are approximate.", "A shell's centre is the mean energy of the middle 80% of its filled states, over all its element's atoms, and its marks are the means around their 10% and 90% points. Its count includes its share of the bonds, so a formally empty shell has one too.", "What a shell has below the lowest energy that is counted, as in the 2s bands of N, O and F, is left out, so its count can be short.", "Energies are from the valence-band top, and states are counted down to −12 eV. A shell may have gaps between its marks, so its centre is a mean and needn't be a level. Weight in a distant band can pull a mark far out, and the centre too.", "The shares of the highest filled and the lowest empty state are means over any states that are degenerate with them. Those within 0.3 eV can differ, since a flatter band nearby can outweigh that state.", "The rest of the states lies in shells that aren't named, such as most elements' outer s, or in no orbital, as between the atoms. Most metals' empty p shells aren't projected on, so their neighbours' counts and shares take in part of that weight.", "The remaining notes are on the crystal's structure and ground state.", "In a wide-gap oxide of Ti, V, Nb, Ta, Mo or W, the gap in r²SCAN is typically 0 to 15% below the measured edge of absorption, by our tests."], "caution": "The crystal's structure or ground state is in some doubt; see the notes after the results.", "values": {"filled_shells": {"Nb 4d": {"electrons_per_atom": 2.4, "centre_eV": -3.4, "lower_mark_eV": -5.1, "upper_mark_eV": -1.4}, "O 2p": {"electrons_per_atom": 4.7, "centre_eV": -1.93, "lower_mark_eV": -4.2, "upper_mark_eV": -0.3}, "F 2p": {"electrons_per_atom": 5.6, "centre_eV": -3.2, "lower_mark_eV": -5.0, "upper_mark_eV": -1.6}}, "shares_within_0.3_eV_of_the_valence_band_top_percent": {"O 2p": 93, "F 2p": 4, "Nb 4d": 2, "the rest": 1}, "shares_within_0.3_eV_of_the_conduction_band_bottom_percent": {"Nb 4d": 88, "O 2p": 7, "F 2p": 2, "the rest": 2}, "shares_of_the_highest_filled_state_percent": {"O 2p": 96, "F 2p": 2, "Nb 4d": 1, "the rest": 1}, "shares_of_the_lowest_empty_state_percent": {"Nb 4d": 94, "O 2p": 4, "F 2p": 1, "the rest": 1}}, "structure": {"cell": {"a": 4.714, "b": 4.986, "c": 8.808}, "sites": [["Nb", "4a", 0.2104, 0.2657, 0.1528], ["O", "4a", 0.0021, 0.6192, 0.5022], ["O", "4a", -0.0058, 0.5667, 0.1851], ["F", "4a", 0.0021, 0.0509, 0.6903]], "relaxed_in": "r²SCAN", "starting_structure": "a calculated one from the Materials Project"}, "ground_state": {"method": "r²SCAN", "program": "our DFT code", "energy_above_hull_meV_per_atom": 47, "magnetic_order": "none"}, "notes_on_the_results": {"notes": ["The remaining notes are on the crystal's structure and ground state.", "The crystal's relaxation moved far from the starting structure.", "The crystal lies 47 meV per atom above another structure of this formula, one from our own calculations in space group P3_121."]}, "run_times": {"this_property": ["Our DFT code, r²SCAN single point with density of states (16 atoms, 90 k-points, 924-point k-mesh for the density of states): 80 s on 16 vCPUs (Intel Xeon)."]}}